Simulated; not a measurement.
{"formula": "KNaO", "space_group": "P4/nmm", "property": "Seebeck coefficient against doping and temperature", "of": {"carriers": "electrons"}, "method": {"name": "Boltzmann equation at a constant relaxation time, on r²SCAN's bands with spin–orbit coupling", "program": "The DFT code and BoltzTraP2 26.3.1", "known_error": "In our only tests with gaps over 1 eV in r²SCAN, on three oxides and TiCoSb, whose gaps reach 2.2 eV, it fell short of all 14 measured coefficients, typically by a third."}, "notes": ["BoltzTraP2 interpolated the bands from 98 k-points that symmetry leaves distinct, and misses further points near the edges by about 4 meV.", "Each mass is that of one parabolic band with as many electrons and the same conductivity or Seebeck coefficient.", "The values without an axis are for grains of all orientations side by side.", "While one sign of carrier conducts, the coefficient depends on how the relaxation time changes with energy, and not on its length. The second set of values has scattering in proportion to the density of states, which in doped crystals missed measurements by more, nearly always falling short, and sometimes had the wrong sign.", "The highest power factor is sought among the dopings of 10¹⁷ to 10²¹ per cm³ that give the coefficient the carriers' own sign, and leave the Fermi level within 0.5 eV of the gap.", "Doping only moves the Fermi level in the static crystal's bands, which is crude at 10²¹ per cm³. Phonon drag and polarons are left out, and whether the crystal can be so doped or so heated isn't calculated.", "The remaining notes are on the crystal's structure and ground state.", "The gap in r²SCAN is typically 20 to 30% too narrow, by our tests."], "caution": "Some of these results are doubtful; see the notes after them.", "structure": {"origin_choice": 2, "cell": {"a": 3.966, "c": 6.175}, "sites": [["K", "2c", 0.25, 0.25, 0.365], ["Na", "2a", 0.75, 0.25, 0], ["O", "2c", 0.25, 0.25, 0.7937]], "relaxed_in": "r²SCAN", "starting_structure": "a calculated one from the Materials Project"}, "values": {"net_doping_per_cm3": [1e+18, 1e+19, 1e+20, 1e+21], "seebeck_coefficient_microvolt_per_K": {"300 K": [-370, -183, -54, null], "600 K": [-461, -266, -102, null], "900 K": [-514, -318, -141, null]}, "seebeck_coefficient_with_scattering_by_density_of_states_microvolt_per_K": {"300 K": [-321, -142, -33, null], "600 K": [-412, -220, -68, null], "900 K": [-464, -269, -99, null]}, "seebeck_coefficient_by_axis_microvolt_per_K": {"a": {"300 K": [-371, -183, -54, null], "600 K": [-461, -267, -102, null], "900 K": [-515, -319, -141, null]}, "c": {"300 K": [-370, -183, -54, null], "600 K": [-460, -266, -102, null], "900 K": [-514, -318, -140, null]}}, "conductivity_over_relaxation_time_1e18_per_ohm_m_s": {"300 K": [0.072, 0.71, 6.7, null], "600 K": [0.07, 0.69, 6.6, null], "900 K": [0.068, 0.68, 6.5, null]}, "conductivity_over_relaxation_time_by_axis_1e18_per_ohm_m_s": {"a": {"300 K": [0.073, 0.73, 6.9, null], "600 K": [0.071, 0.71, 6.8, null], "900 K": [0.069, 0.69, 6.6, null]}, "c": {"300 K": [0.069, 0.69, 6.5, null], "600 K": [0.067, 0.67, 6.3, null], "900 K": [0.065, 0.65, 6.2, null]}}, "fermi_level_above_the_conduction_band_bottom_eV": {"300 K": [-0.04, 0.03, 0.19, null], "600 K": [-0.15, -0.02, 0.18, null], "900 K": [-0.27, -0.08, 0.16, null]}, "conductivity_mass_in_electron_masses": {"300 K": [0.39, 0.39, 0.42, null], "600 K": [0.4, 0.41, 0.43, null], "900 K": [0.42, 0.42, 0.43, null]}, "seebeck_mass_in_electron_masses": {"300 K": [0.38, 0.38, 0.39, null], "600 K": [0.39, 0.39, 0.4, null], "900 K": [0.39, 0.39, 0.4, null]}, "highest_power_factor_over_relaxation_time_1e10_W_per_m_K2_s": {"300 K": 2.6, "600 K": 7.1, "900 K": 13}, "doping_at_that_power_factor_per_cm3": {"300 K": 2e+19, "600 K": 6e+19, "900 K": 1e+20}, "seebeck_coefficient_at_that_power_factor_microvolt_per_K": {"300 K": -130, "600 K": -132, "900 K": -136}, "gap_of_these_bands_eV": 3.02}, "ground_state": {"method": "r²SCAN", "program": "dft", "energy_above_hull_meV_per_atom": 2, "magnetic_order": "none"}, "notes_on_the_results": {"notes": ["The bands have a gap of 3.02 eV, against a gap of 3.03 eV without spin–orbit coupling.", "Within 0.3 eV of their bottom, the conduction bands have minima at Γ (one valley).", "A null Seebeck coefficient at one doping is where the Fermi level would lie over 0.5 eV beyond the gap, which wasn't calculated."]}, "run_times": {"this_property": ["r²SCAN+SOC single point with band energies, 2 runs (6 atoms, 96 k-points): 8 s (bands at 17 k-points) and 12 s (bands at 50 k-points) on 4 vCPUs (AMD EPYC).", "r²SCAN+SOC single point with band energies (6 atoms, 96 k-points, bands at 63 k-points): 6 s on 16 vCPUs (AMD EPYC).", "BoltzTraP2, band interpolation and Boltzmann transport (6 atoms, 7 bands, 98 irreducible k-points): 9 s on 4 vCPUs (Intel Xeon).", "BoltzTraP2, band interpolation and search for valleys (6 atoms, 7 bands, 98 irreducible k-points): 5 s on 4 vCPUs (Intel Xeon).", "Together these used 3.9 vCPU-minutes."]}}